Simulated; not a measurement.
{"formula": "Cd8Te7Se", "space_group": "F-43m", "property": "barrier to an atom's migration", "of": {"atom": "Se", "mechanism": "interstitial", "path": "the easiest"}, "method": {"name": "r²SCAN+rVV10 in a supercell, on paths from nudged elastic bands in the learned potential PET-MAD", "program": "The DFT code, with UPET 0.3.1 and ASE 3.30 for the paths", "known_error": "For insulators' own interstitials we have compared only four barriers with measurements, and plain r²SCAN was 0.2 to 0.4 eV too low for F in three fluorites, and 0.06 for Ag in AgBr."}, "notes": ["The barrier is the least energy, above the lowest form of one isolated interstitial, at which the hops that were found join into an endless path. The energy to make the interstitial, its binding to other defects, and zero-point motion are left out.", "The supercell has 64 atoms and repeats every 12.9 Å, with the crystal's lattice held. The supercell is neutral, but its interstitial may pass charge to the crystal's bands, and a real one may be charged.", "The potential's own values, the hops' lengths, the neighbours at the saddle and the size corrections come from structures that the learned potential PET-MAD relaxed and DFT didn't. The potential was trained on r²SCAN.", "Each energy has its own size correction, for the strain between the defect and its periodic copies, which the potential finds in a cell of 256 atoms.", "The atoms may move in turn, so at the saddle the one that moves farthest needn't be in the bottleneck.", "For such a defect a potential can be much farther from DFT than for a simple ion in a salt.", "Fixed settings of the search for hops, unless a run says otherwise: BFGS relaxes the defect's forms to 0.015 eV/Å or for 150 steps, whichever comes first. A band starts with 5 to 9 images between its ends, and has springs of 1 eV/Å² and the improved tangent. FIRE moves it to 0.3 eV/Å or for 25 steps, and then, with its top image climbing and looser limits for the others, to 0.04 eV/Å or for 80 steps. A band that passes a resting place is split there. A top image that hasn't settled is then moved on its own, by BFGS. A hop is given up if its ends relax to other places, if over 0.12 eV/Å is left on its top image, or if an atom jumps over 2.2 Å between images. In a larger cell BFGS relaxes each form and saddle to 0.01 eV/Å or for 110 steps, with a saddle kept from moving along its band. Any band still running 120 minutes into the search is stopped, and so is any relaxation at 180 minutes.", "Fixed settings of DFT's correction of a hop: it takes up to 10 quasi-Newton steps, which start from the potential's force constants and move no atom over 0.2 Å. They end once the next is predicted to change the energy by under 0.02 eV, or 0.06 after the last that is allowed, and that change is added. A saddle whose first forces reach 0.15 eV/Å (rms) is also tested by a step off it, if any step is left.", "The values leave out spin–orbit coupling.", "The remaining notes are on the crystal's structure and ground state.", "Without spin–orbit coupling, a narrow gap in r²SCAN+rVV10 of a compound of Sb, Te, Hg or Tl can be too wide as well as too narrow.", "With spin–orbit coupling a gap in r²SCAN+rVV10 is usually too narrow, so it needn't be nearer the real one than the gap without."], "caution": "Some of these results are doubtful; see the notes after them.", "structure": {"cell": {"a": 12.931}, "sites": [["Cd", "16e", 0.1254, 0.1254, 0.1254], ["Cd", "16e", 0.6201, 0.6201, 0.6201], ["Te", "4a", 0, 0, 0], ["Te", "24g", 0.5011, 0.25, 0.25], ["Se", "4b", 0.5, 0.5, 0.5]], "relaxed_in": "r²SCAN+rVV10", "starting_structure": "an ordered model of a disordered alloy, made by putting other elements into a structure from the Materials Project or the Crystallography Open Database and relaxing it with the learned potential PET-OMat"}, "values": {"barrier_eV": 0.42, "path_crosses_the_crystal": "in all three directions", "hops_calculated_in_DFT": [{"between": "form B and form B", "length_Å": 2.49, "direction": "along ⟨110⟩", "saddle_above_the_lowest_form_eV": 0.39}, {"between": "form A and form B", "atoms_move_by_Å": [2.21, 1.27], "saddle_above_the_lowest_form_eV": 0.42}], "neighbours_of_the_atom_that_moves_farthest": {"at_the_limiting_saddle": "1 Te at 2.51 Å and 2 Cd at 2.63 Å", "nearest_other_atom_there": "Se at 3.54 Å"}, "size_correction_in_the_barrier_eV": -0.02, "by_the_learned_potential_alone": {"barrier_eV": 0.42, "energies_along_the_limiting_hop_without_size_correction_eV": [0.0, 0.06, 0.28, 0.35, 0.23, 0.29, 0.44, 0.29, 0.2], "limiting_hop_bows_by_Å": 0.6}}, "ground_state": {"method": "r²SCAN+rVV10", "program": "dft", "energy_above_hull_meV_per_atom": 7, "magnetic_order": "none"}, "notes_on_the_results": {"notes": ["As the potential relaxes it, without DFT, the interstitial can rest in several forms. Form A is a pair of Se atoms 2.37 Å apart, in place of one on a site of Se. Form B, which is 0.21 eV higher, is at (0.21, 0.34, 0.05), with 1 Te at 2.58 Å and 2 Cd at 2.61 to 2.69 Å (1 atom of Te has moved 1.3 Å). Form C, which is 0.21 eV higher, is at (0.28, 0.56, 0.15), with 1 Te at 2.57 Å and 2 Cd at 2.59 to 2.77 Å (1 atom of Te has moved 1.2 Å).", "The path passes a resting place that DFT didn't calculate, and that the potential, on a structure that it alone relaxed, puts within 0.23 eV of the lowest form. If DFT had it lower than that form, the barrier would be higher by the difference. For the lowest interstitial, the limiting saddle and the other saddle, DFT's energy is that of a structure which the potential relaxed and DFT didn't, since DFT's forces on it were already small. The path that was followed crosses the crystal along ⟨110⟩. With other hops, which only the potential followed here and puts no higher than the limiting one, a path crosses the crystal in all three directions.", "In the potential, and before any correction for the cell's size, the limiting hop has a resting place on the way, 0.21 eV below the saddle.", "The interstitial and the saddle were both started with a spin, and ended with none.", "On the potential's interstitial and saddle, r²SCAN+rVV10 found forces of 0.02 eV/Å (rms), so small that the energy to be gained by relaxing was only estimated.", "Joining hops into one network in all three directions takes 0.42 eV, by a calculation that rests partly on structures which only the potential relaxed.", "In the supercell the potential has 0.44 eV for the saddle that limits its own easiest path, and on the same structures, with no atom moved, a second potential, PET-OMat, has 0.41 eV.", "The search follows a limited number of forms and hops, and can miss a lower path. Of 17 candidate hops, 11 were followed to a saddle, and 2 of those proved to be several hops in a row.", "The remaining notes are on the crystal's structure and ground state.", "The ground state's band edges weren't searched for again with spin–orbit coupling, so its gap with that may be too wide."]}, "run_times": {"this_property": ["The learned potential PET-MAD, relaxations and nudged elastic bands for an interstitial's hops (65 atoms, at least 11 paths, minima and saddles relaxed again with 257 atoms): 13 min on 16 vCPUs (AMD EPYC).", "The learned potential PET-MAD, finite-difference Hessian to precondition DFT's steps, 3 runs (65 atoms): 48 to 50 s each on 4 vCPUs (AMD EPYC), summing to 2.5 min.", "r²SCAN+rVV10 single point, 3 runs (65 atoms, 4 k-points, spin-polarised): 57 to 61 s each on 16 vCPUs (AMD EPYC), summing to 2.9 min.", "Together these used 4.3 vCPU-hours."]}}